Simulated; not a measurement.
{"formula": "SnSiF6", "space_group": "Fm-3m", "property": "Seebeck coefficient against doping and temperature", "of": {"carriers": "electrons"}, "method": {"name": "Boltzmann equation at a constant relaxation time, on r²SCAN's bands with spin–orbit coupling", "program": "The DFT code and BoltzTraP2 26.3.1", "known_error": "In our only tests with gaps over 1 eV in r²SCAN, on three oxides and TiCoSb, whose gaps reach 2.2 eV, it fell short of all 14 measured coefficients, typically by a third."}, "notes": ["BoltzTraP2 interpolated the bands from 81 k-points that symmetry leaves distinct, and misses further points near the edges by about 1 meV.", "Each mass is that of one parabolic band with as many electrons and the same conductivity or Seebeck coefficient.", "While one sign of carrier conducts, the coefficient depends on how the relaxation time changes with energy, and not on its length. The second set of values has scattering in proportion to the density of states, which in doped crystals missed measurements by more, nearly always falling short, and sometimes had the wrong sign.", "The highest power factor is sought among the dopings of 10¹⁷ to 10²¹ per cm³ that give the coefficient the carriers' own sign, and leave the Fermi level within 0.5 eV of the gap.", "Doping only moves the Fermi level in the static crystal's bands, which is crude at 10²¹ per cm³. Phonon drag and polarons are left out, and whether the crystal can be so doped or so heated isn't calculated.", "The remaining notes are on the crystal's structure and ground state.", "The gap of a halide in r²SCAN is typically 25 to 35% too narrow, by our tests."], "caution": "The crystal's structure or ground state is in some doubt; see the notes after the results.", "structure": {"cell": {"a": 8.188}, "sites": [["Sn", "4a", 0, 0, 0], ["Si", "4b", 0.5, 0.5, 0.5], ["F", "24e", 0.293, 0, 0]], "relaxed_in": "r²SCAN", "starting_structure": "a calculated one from the Alexandria database"}, "values": {"net_doping_per_cm3": [1e+18, 1e+19, 1e+20, 1e+21], "seebeck_coefficient_microvolt_per_K": {"300 K": [-588, -390, -201, -62], "600 K": [-678, -480, -285, -112], "900 K": [-727, -528, -332, -145]}, "seebeck_coefficient_with_scattering_by_density_of_states_microvolt_per_K": {"300 K": [-535, -338, -155, -32], "600 K": [-623, -425, -232, -64], "900 K": [-671, -473, -277, -94]}, "conductivity_over_relaxation_time_1e18_per_ohm_m_s": {"300 K": [0.033, 0.33, 3.2, 29], "600 K": [0.03, 0.3, 3.0, 27], "900 K": [0.027, 0.27, 2.7, 24]}, "fermi_level_above_the_conduction_band_bottom_eV": {"300 K": [-0.11, -0.05, 0.02, 0.16], "600 K": [-0.28, -0.16, -0.04, 0.14], "900 K": [-0.48, -0.29, -0.11, 0.11]}, "conductivity_mass_in_electron_masses": {"300 K": [0.86, 0.86, 0.87, 0.98], "600 K": [0.93, 0.93, 0.94, 1.1], "900 K": [1.1, 1.1, 1.1, 1.2]}, "seebeck_mass_in_electron_masses": {"300 K": [2.1, 2.1, 2.1, 2.1], "600 K": [2.1, 2.1, 2.1, 2.1], "900 K": [2.0, 2.0, 2.0, 1.9]}, "highest_power_factor_over_relaxation_time_1e10_W_per_m_K2_s": {"300 K": 15, "600 K": 36, "900 K": 51}, "doping_at_that_power_factor_per_cm3": {"300 K": 2e+20, "600 K": 6e+20, "900 K": 7e+20}, "seebeck_coefficient_at_that_power_factor_microvolt_per_K": {"300 K": -138, "600 K": -151, "900 K": -172}, "gap_of_these_bands_eV": 5.25}, "ground_state": {"method": "r²SCAN", "program": "dft", "energy_above_hull_meV_per_atom": 58, "magnetic_order": "none"}, "notes_on_the_results": {"notes": ["The bands have a gap of 5.25 eV, against a gap of 5.32 eV without spin–orbit coupling.", "Within 0.3 eV of their bottom, the conduction bands have minima at L (4 valleys). Valleys with a barrier of under 15 meV between them count as one.", "The remaining notes are on the crystal's structure and ground state.", "The crystal lies 58 meV per atom above another structure of this formula, one built by analogy with a form of SnGeF₆, in space group C2/c."]}, "run_times": {"this_property": ["r²SCAN+SOC single point with band energies (8 atoms, 4×4×4 k-mesh, bands at 20 k-points): 16 s on 4 vCPUs (Intel Xeon).", "r²SCAN+SOC single point with band energies (8 atoms, 4×4×4 k-mesh, bands at 101 k-points): 5 s on 16 vCPUs (AMD EPYC).", "BoltzTraP2, band interpolation and Boltzmann transport (8 atoms, 3 bands, 81 irreducible k-points): 2 s on 4 vCPUs (AMD EPYC).", "BoltzTraP2, band interpolation and search for valleys (8 atoms, 3 bands, 81 irreducible k-points): 1 s on 4 vCPUs (AMD EPYC).", "Together these used 2.6 vCPU-minutes."]}}